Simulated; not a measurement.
{"formula": "RhPd14Sb", "space_group": "Amm2", "property": "Mössbauer parameters", "of": {"nucleus": "121Sb"}, "method": {"name": "r²SCAN", "program": "dft", "known_error": "In our tests its isomer shifts missed 16 measured ones by 0.5 mm/s on average, and its quadrupole couplings missed 83 measured ones of various elements, three of them Sb's, by 10% in the median."}, "notes": ["The parameters are for atoms at rest. Velocities are for the γ ray of 37.13 keV. The coupling is eQVzz, for the ground level's tabulated quadrupole moment Q of −543 mb (Stone, IAEA, INDC(NDS)-0833, 2021).", "The hyperfine field rests on the calculated magnetic order, leaves out its orbital and dipolar parts, and isn't given as a value. At Sb in Pd₂MnSb it was 15% too large (Phys. Rev. C 13, OSTI 7362589).", "The isomer shift is against InSb, from the density at the nucleus by a straight line that is fitted to the measured shifts of 16 sites. In our tests that line put InSb itself at +0.47 mm/s, and not at zero. How well it ranks similar crystals hasn't been tested.", "Spin–orbit coupling is left out, which can move the gradients at and beside Sb. In our tests it moved some heavy elements' by next to nothing, and Bi's in Bi₂Se₃ by over half.", "The gradients are those of the magnetic state, whose order, uneven filling of the orbitals or slight distortion can give a site a gradient or an asymmetry that the structure's symmetry forbids.", "Where the asymmetry is near 1, the signs and Vzz's axis say little.", "The remaining notes are on the crystal's structure and ground state.", "The magnetic orders were compared without spin–orbit coupling, which is strong on Rh, and can change which is lowest.", "r²SCAN can give a metal moments that are too large, or that the real one lacks, and can choose the wrong order."], "values": {"sites": {"Sb": {"isomer_shift_mm_per_s": 1.71, "quadrupole_coupling_mm_per_s": 1.25, "Vzz_1e21_V_per_m2": 2.85, "asymmetry": 0.97, "contact_hyperfine_field_T": null}}}, "structure": {"cell": {"a": 9.102, "b": 5.543, "c": 9.629}, "sites": [["Rh", "2a", 0, 0, 0], ["Pd", "2b", 0.5, 0, 0.1674], ["Pd", "2b", 0.5, 0, 0.6676], ["Pd", "4c", 0.2503, 0, 0.8356], ["Pd", "4c", 0.2512, 0, 0.3346], ["Pd", "4d", 0, 0.249, 0.752], ["Pd", "4e", 0.5, 0.2498, 0.9176], ["Pd", "8f", 0.2487, 0.2489, 0.0841], ["Sb", "2a", 0, 0, 0.5001]], "relaxed_in": "r²SCAN", "starting_structure": "a calculated one from the Alexandria database"}, "ground_state": {"method": "r²SCAN", "program": "dft", "energy_above_hull_meV_per_atom": 40, "magnetic_order": "ferromagnetic"}, "notes_on_the_results": {"notes": ["At Sb the asymmetry is so near 1 that the quadrupole coupling and Vzz have no sign.", "At Sb the calculation gives a contact hyperfine field of +9.3 T, counted as positive along the crystal's net spin moment.", "By Löwdin's projections, Sb's valence shell holds 1.53 s and 3.12 p electrons, of which the p orbital along the axis of Vzz holds 1.03 electrons, and the two across it 1.04 each on average. These counts move charge from anions to cations, so they compare only between sites with like neighbours, and to about 0.03 electron. In our tests an imbalance of under 0.2 electron followed the gradient poorly. In a few test crystals an s electron was worth about −19 mm/s of shift, and a p electron +1."]}, "run_times": {"this_property": ["r²SCAN single point with electric field gradients, 2 runs (16 atoms, spin-polarised): 3.2 min (384 k-points) and 3.3 min (768 k-points) on 16 vCPUs (Intel Xeon).", "r²SCAN single point (16 atoms, 1,008 k-points, spin-polarised): 7.2 min on 16 vCPUs (Intel Xeon).", "Together these used 3.7 vCPU-hours."]}}